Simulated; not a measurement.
{"series": "Core levels after adsorption of the hydrides of Si, P, S and Cl on bare Ir(111)", "what_changes": "the element", "about": "These values are gathered from the members' own records, and the series may have further members that aren't given here. A pair of members is compared in the methods that have both. The methods disagree on it if two put it in opposite orders, each by more than any stated margin, and it's otherwise too close to tell if one is within that margin. Signs are counted likewise. A percentage is null where the mean size is within the margin. Agreement between methods doesn't show that they're right.", "quantities": [{"quantity": "shift of the named atom's line from the free molecule's, in eV", "methods_and_checks": ["Plane-wave PAW DFT in VASP 6.6.1, as the difference of total energies with and without a core hole, corrected on a surface for the hole's periodic images. Each functional takes the same structure, which r²SCAN+rVV10 in our DFT code relaxed, mostly from a learned potential's proposal. Each element's binding energies are tied to one measured line, so the functionals' agreement on their size shows little, and it's their changes between members that test them. The runs have a frozen core, and on our test molecules r²SCAN's 2p shifts of Al, Si, P and S were on average 6 to 7% larger than all-electron PySCF's, by up to 0.6 eV, and some metals' were off by as large a share or more. A small shift whose initial- and final-state parts nearly cancel can be off by a larger one. A member with unlike atoms of an element gives the sort that its note names. Unless the quantity names an element, that atom can be of another element from one member to the next, as the one that binds comes first. Outside metals each face has its own zero, its vacuum level, so a change of binding energy between faces includes that of their potentials, and spectra wouldn't show it as it stands. Members can differ in their site and coverage, and their own records have the known errors."], "members": [{"member": "PH3", "note": "2p3/2 of P in PH3, bonded to 3 H, and to Ir of the surface; counted from free PH3's P bonded to 3 H; its sort is unchecked against measurements", "r²SCAN": -0.62, "RPBE": -0.85, "PBEsol": -0.66}, {"member": "H2S", "note": "2p3/2 of S in H2S, bonded to 2 H, and to Ir of the surface; counted from free H2S's S bonded to 2 H", "r²SCAN": -0.69, "RPBE": -0.93, "PBEsol": -0.71}], "agreement": {"margin": 0.1, "all methods": {"on_each_member's_sign": {"agree": 2, "disagree": 0}, "on_each_pair's_order": {"agree": 0, "disagree": 0, "too_close_to_tell": 1}}, "RPBE against r²SCAN": {"on_each_member's_sign": {"agree": 2, "disagree": 0}, "on_each_pair's_order": {"agree": 0, "disagree": 0, "too_close_to_tell": 1}, "mean_difference": -0.235, "mean_absolute_difference_as_percent_of_the_mean_size": 35.9, "mean_absolute_difference_in_changes_between_members_as_percent_of_their_mean_size": null}, "PBEsol against r²SCAN": {"on_each_member's_sign": {"agree": 2, "disagree": 0}, "on_each_pair's_order": {"agree": 0, "disagree": 0, "too_close_to_tell": 1}, "mean_difference": -0.03, "mean_absolute_difference_as_percent_of_the_mean_size": 4.6, "mean_absolute_difference_in_changes_between_members_as_percent_of_their_mean_size": null}}}, {"quantity": "shift from the substrate's own line, of a surface atom that the species has changed, in eV", "methods_and_checks": ["Plane-wave PAW DFT in VASP 6.6.1, as the difference of total energies with and without a core hole, corrected on a surface for the hole's periodic images. Each functional takes the same structure, which r²SCAN+rVV10 in our DFT code relaxed, mostly from a learned potential's proposal. Each element's binding energies are tied to one measured line, so the functionals' agreement on their size shows little, and it's their changes between members that test them. The runs have a frozen core, and on our test molecules r²SCAN's 2p shifts of Al, Si, P and S were on average 6 to 7% larger than all-electron PySCF's, by up to 0.6 eV, and some metals' were off by as large a share or more. A small shift whose initial- and final-state parts nearly cancel can be off by a larger one. A member with unlike atoms of an element gives the sort that its note names. Unless the quantity names an element, that atom can be of another element from one member to the next, as the one that binds comes first. Outside metals each face has its own zero, its vacuum level, so a change of binding energy between faces includes that of their potentials, and spectra wouldn't show it as it stands. Members can differ in their site and coverage, and their own records have the known errors."], "members": [{"member": "PH3", "note": "4f7/2 of surface Ir bonded to 9 Ir, and to P of the species; its sort is unchecked against measurements", "r²SCAN": -0.08, "RPBE": -0.1, "PBEsol": -0.12}, {"member": "H2S", "note": "4f7/2 of surface Ir bonded to 9 Ir, and to S of the species", "r²SCAN": -0.12, "RPBE": -0.13, "PBEsol": -0.14}], "agreement": {"margin": 0.1, "all methods": {"on_each_member's_sign": {"agree": 1, "disagree": 0, "too_close_to_tell": 1}, "on_each_pair's_order": {"agree": 0, "disagree": 0, "too_close_to_tell": 1}}, "RPBE against r²SCAN": {"on_each_member's_sign": {"agree": 1, "disagree": 0, "too_close_to_tell": 1}, "on_each_pair's_order": {"agree": 0, "disagree": 0, "too_close_to_tell": 1}, "mean_difference": -0.015, "mean_absolute_difference_as_percent_of_the_mean_size": null, "mean_absolute_difference_in_changes_between_members_as_percent_of_their_mean_size": null}, "PBEsol against r²SCAN": {"on_each_member's_sign": {"agree": 1, "disagree": 0, "too_close_to_tell": 1}, "on_each_pair's_order": {"agree": 0, "disagree": 0, "too_close_to_tell": 1}, "mean_difference": -0.03, "mean_absolute_difference_as_percent_of_the_mean_size": null, "mean_absolute_difference_in_changes_between_members_as_percent_of_their_mean_size": null}}}]}